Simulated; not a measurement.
{"fragment": "CH3OH", "formula": "CH4O", "covered_by": "(EtCp)*, 3 in the cell, or 1.9 a nm²", "abbreviations": {"EtCp": "ethylcyclopentadienyl, C7H9"}, "face": "Ir(111)", "about": "Part of a network of reactions for the thermal atomic layer deposition of Ir on itself. The slab was cut from the crystal at rev-vdW-DF2's lattice (a = 3.859 Å), and is 11.1 Å thick, with its lowest 67% of atoms held. In rev-vdW-DF2's tests of this slab with Cl, CO and an adatom, a finer k-mesh than the energies' moved an energy of adsorption by up to 0.02 eV (1.0%), a wider cell (where the site was the same) by 0.05 eV (2.3%), and more held layers by 0.06 eV (2.9%), where the percentages are of those energies' mean size.", "method": "Plane-wave PAW DFT in our DFT code. rev-vdW-DF2 made the structures and vibrations, from starts that learned potentials proposed, and r²SCAN+rVV10, optB88-vdW and RPBE are single points on those structures. optB88-vdW is close kin to rev-vdW-DF2, so their agreement shows little. RPBE has no dispersion, so it binds large fragments too weakly, to the slab and to each other. A star marks what is adsorbed. Energies are electronic, with no zero-point energy unless they say so. PET-MAD ran with D3 dispersion. The slab is Ir150, with its lowest 100 atoms held, in a cell of 1.61 nm² by 30 Å, with a dipole correction. Its k-mesh is 2×2 shifted for structures and 3×3 shifted for energies, which are extrapolated from a Gaussian smearing of 0.2 eV. Each energy had a search for lower electronic states. rev-vdW-DF2's also tested for a magnet, and the other methods have spin only where it found one. In a bond or a structure the slab's atoms are marked (s) and the layer's (l), and z is from the slab's highest atom under the layer alone. Atoms count as bonded within 1.22 times the sum of their covalent radii plus 0.1 Å, and hollows of different stacking aren't told apart. Wavenumbers are with the slab held still, so by the reduced mass the stretch of a bond to one of its atoms is too low, by up to about half where that atom is much the lighter. The layer is held still too, so the stretch of a heavy atom's bond to one of its light atoms can be several times too low. The layer's copies are spectators, and whatever the equation names is added to them. Every structure has that same count, which stay whole on the slab but are arranged anew, and its energy is taken against the layer alone, as its own search arranged it, which needn't be the lowest way. What is added can squeeze the spectators into the rest of a small cell, which can cost more than on a wide face at this coverage. Only a metal atom that is added, bare or in a complex, may bond to spectators, and not if one of its ligands is their like. Any other bond to one counts as another species, and so as another step. Whether such a layer would form, or last at a process's temperature, isn't tested here.", "the_layer_alone_in_rev-vdW-DF2": {"copies_by_their_bonds": {"C to 1 Ir (×5)": 3}}, "known_errors": ["Against 9 binding energies of H, O and small molecules on Ru, Rh and Ir, derived from measurements, the mean absolute error was 0.33 eV (29% of the mean size) in rev-vdW-DF2, 0.49 (43%) in r²SCAN+rVV10, 0.33 (29%) in optB88-vdW and 0.29 (25%) in RPBE. In rev-vdW-DF2, all of them were too strong. RPBE's error is mostly that of NH₃ and two alkanes, which it binds too weakly or not at all. In rev-vdW-DF2, 7 differences between them of over 0.2 eV (0.61 on average) were 25% off, and 100% had the right sign. So rev-vdW-DF2 missed our pass mark (0.2 eV and 25%, with differences under 50% off and 85% right in sign). Trends between faces are barely tested. No measured case had a halogen, a precursor or a large ligand, or was on Mo or a compound.", "That check is of clean faces. Among spectators only two values were checked, water's binding among O on Ru and CO's barrier to burning among O on Rh (with 0.44 of a layer, against the measured 0.5), and the mean absolute error was 0.18 eV (20% of the mean size) in rev-vdW-DF2, 0.33 (37%) in r²SCAN+rVV10, 0.18 (21%) in optB88-vdW and 0.27 (30%) in RPBE. These are too few for a pass.", "A lower arrangement may exist. A fragment that is no step's reactant has seldom had such a start.", "Of 161 random states and tops on covered faces, a search twice as long from another seed found one lower by over 0.1 eV for 29 (18%), by 1.12 eV at most, and only a higher one for 25. It found one for 1 of the 2 that had none.", "In 14 random cases with no spin in the narrower cells, VASP's r²SCAN+rVV10 gave the saddles' heights over their two ends within 0.008 eV of this program's on average (1.0% of their mean size), and 0.04 eV at worst."], "search": "The learned potential PET-MAD relaxed 56 starts, and then 48 changes to the lowest. Another learned potential relaxed the lowest again. DFT relaxed 5 of the proposed structures. The given state is from one that was taken from the path of a step.", "reaction": "CH3OH(g) → CH3OH*", "its_energy_eV": {"covered": {"rev-vdW-DF2": -0.58, "r²SCAN+rVV10": -0.67, "optB88-vdW": -0.66, "RPBE": 0.18, "range": "0.85 eV, 163% of their mean size (0.09 eV without RPBE)", "signs": "differ, but only by RPBE's"}, "clean": {"rev-vdW-DF2": -0.71, "r²SCAN+rVV10": -0.9, "optB88-vdW": -0.73, "RPBE": -0.04}}, "rise_from_the_clean_face_eV": {"rev-vdW-DF2": 0.13, "r²SCAN+rVV10": 0.23, "optB88-vdW": 0.06, "RPBE": 0.22, "range": "0.17 eV, 106% of their mean size (0.17 eV without RPBE)", "signs": "agree"}, "in_rev-vdW-DF2": {"bonded": "no bond to the slab", "bonded_on_the_clean_face": "O to 1 Ir", "bonds_to_the_slab_Å": "none, and the nearest contact is 2.54 Å", "own_bonds_Å": {"C1–H2": 1.11, "C1–H3": 1.11, "C1–H4": 1.1, "C1–O5": 1.42, "O5–H6": 0.99}, "bader_charge_e": -0.07, "bader_charges_e": {"C1": 0.5, "H2": -0.02, "H3": 0.0, "H4": 0.0, "O5": -1.07, "H6": 0.52}, "work_function_eV": {"the_layer_alone": 3.85, "with_it": 3.98}, "wavenumbers_cm-1": "38 65 92 111 139 148 448 1013 1057 1136 1321 1404 1430 1448 2842 2899 2987 3318", "to_the_nearest_spectators_Å": ["H2–H(l) 2.34", "O5–H(l) 2.50", "H3–H(l) 2.60"], "structure_Å": "C1 0.00 0.00 3.39; H2 -1.08 -0.09 3.63; H3 0.10 0.72 2.56; H4 0.52 0.40 4.27; O5 0.58 -1.26 3.07; H6 0.46 -1.42 2.10; H(l) -3.03 -0.50 2.41; H(l) 2.72 -0.14 2.40; H(l) -1.99 2.24 2.34"}, "notes": ["Some of the clean face's values are from a cell of another width.", "CH3OH* is bound differently on the clean face (O to 1 Ir), so the two faces' values are of unlike states."], "run_times": ["a search for a fragment's layers with the learned potential PET-MAD (262 atoms): 4,219 s on 16 vCPUs (AMD EPYC).", "anneals by molecular dynamics, and relaxations with a learned potential, and not DFT (198 atoms): 129 s on one shared H100.", "relaxations with a learned potential, and not DFT, 2 runs (198 to 204 atoms): 2 s each on one shared H100.", "rev-vdW-DF2 relaxation of a slab in our DFT code, 9 runs (198 to 204 atoms): 277 to 1,184 s each on 16 vCPUs (AMD EPYC).", "a run of our DFT code that needed more memory, 2 runs (198 atoms): 354 to 375 s each on 16 vCPUs (AMD EPYC).", "rev-vdW-DF2 single point on a slab in our DFT code, with a search for lower electronic states, 3 runs (198 to 204 atoms): 757 to 1,443 s each on 32 vCPUs (AMD EPYC, Intel Xeon).", "a search for a fragment's poses with the learned potential PET-MAD (156 atoms): 362 s on 16 vCPUs (AMD EPYC).", "a search for a fragment's poses among spectators with the learned potential PET-MAD (204 atoms): 919 s on 16 vCPUs (AMD EPYC).", "r²SCAN+rVV10 single point on a slab in our DFT code, with a search for lower electronic states (198 atoms): 1,107 s on 16 vCPUs (AMD EPYC).", "optB88-vdW single point on a slab in our DFT code, with a search for lower electronic states (198 atoms): 340 s on 16 vCPUs (AMD EPYC).", "RPBE single point on a slab in our DFT code, with a search for lower electronic states (198 atoms): 311 s on 16 vCPUs (AMD EPYC).", "rev-vdW-DF2 single point on a slab in our DFT code, with a search for lower electronic states (198 atoms): 130 s on 16 vCPUs (AMD EPYC).", "rev-vdW-DF2 force constants of an adsorbate by finite differences in our DFT code (204 atoms): 2,754 s on 16 vCPUs (AMD EPYC).", "r²SCAN+rVV10 single point on a slab in our DFT code, with a search for lower electronic states (204 atoms): 1,810 s on 32 vCPUs (Intel Xeon).", "optB88-vdW single point on a slab in our DFT code, with a search for lower electronic states (204 atoms): 320 s on 32 vCPUs (Intel Xeon).", "RPBE single point on a slab in our DFT code, with a search for lower electronic states (204 atoms): 204 s on 32 vCPUs (Intel Xeon)."]}